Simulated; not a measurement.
{"material": "amorphous SiO₂/largely crystalline HfO₂ with an oxide layer of 75% Gd and 25% B", "family": "dipole layers between amorphous silica and largely crystalline hafnia", "design": {"dopant": "B", "codopant": "Gd", "share": 75}, "added_cations_1e14_per_cm2": {"B": 1.81, "Gd": 5.44}, "method": "Learned potentials made this structure. NEP89 quenched the two films, and PET-MAD relaxed them, and then, with every mass set to 25 u, melted the middle of the stack at 5000 K, held it at 3200 K for 4.5 ps, cooled it to 1400 K in 9 ps and then to 100 K, and relaxed it. r²SCAN in VASP at 420 eV (PAW, Γ point, dipole correction) then relaxed it for up to 12 steps, towards 0.12 eV/Å. Atoms tagged 0 stayed where the potentials put them, and those tagged 2 moved as one body. A threshold shift is the vacuum step of a blank, which is the same stack with a layer of HfO₂, less this stack's. The learned potential is poor for open 4f shells, so it melted Y in place of Gd, and only the DFT relaxation tells the two apart. There Gd is trivalent, with its 4f electrons held in the core, so their levels are left out of the gap. Our DFT code has no PAW file of Eu, Gd or Yb with 4f in the core, so VASP calculated these cells. The undoped ones are our DFT code's.", "check_against_measurements": "This method missed its check: for six elements, differences between mean shifts were 0.32 V off, where 0.25 was allowed and predicting no change gives 0.44. That supports a large change's direction, and not its size. The other quantities are unchecked. No measured shift was compared for B. Measured with Gd alone, in other stacks: about −0.35 V from a cap of unknown dose, though +0.11 V without the gate's silicon overlayer (Caraveo-Frescas et al., Applied Physics Letters, 2012).", "limits": "There is no silicon channel, gate metal or fixed charge, and the layer was put at the interface by hand. The potentials have no explicit long-range electrostatics. PET-MAD's energies favour large dipoles more than r²SCAN's do, so it probably exaggerates differences between layers. The slab's free faces can set its gap. The melt's height is fixed by an assumed volume for each oxide, which the added thickness mostly repeats.", "note": "This is one small glass. Its step scatters from glass to glass by 0.6 to 1.2 V, depending on the layer, so only the mean of many is a prediction. A state's shares are of its weight inside VASP's PAW spheres, and another division would give other shares.", "zero_of_the_shifts": "The blank only adds HfO₂ to HfO₂, which should shift nothing, yet its vacuum step lies 0.26 ± 0.05 V from that of the stack with no layer, for an unknown cause. So the zero of these shifts is unsure by about that much, and those from the blank were mostly more negative than the measured ones.", "threshold_shift_of_all_cells_V": {"mean": -0.361, "standard_error": 0.087, "cells": 128, "mean_from_the_stack_with_no_layer": -0.096}, "r2SCAN": {"vacuum_step_hafnia_less_silica_eV": -1.417, "slab_gap_eV": 4.284, "highest_filled_state_shares": {"O": 0.91, "Si": 0.0, "Hf": 0.08, "B": 0.0, "Gd": 0.0}, "lowest_empty_state_shares": {"O": 0.14, "Si": 0.0, "Hf": 0.86, "B": 0.0, "Gd": 0.0}, "threshold_shift_V": -0.263, "largest_force_left_eV_per_angstrom": 0.115, "dopants": {"B": {"effective_coordination_number": 2.97, "oxygen_bond_angstrom": 1.374, "share_of_its_oxygens_on_Si": 0.33, "share_of_its_oxygens_on_Hf": 0.5}, "Gd": {"effective_coordination_number": 5.62, "oxygen_bond_angstrom": 2.303, "share_of_its_oxygens_on_Si": 0.41, "share_of_its_oxygens_on_Hf": 0.55}}, "Si_O_Si_bridges": 43, "oxygens_on_one_Si": 10, "O_O_bonds": 0}, "structure_from_the_learned_potentials": {"cell_angstrom": [10.5, 10.5, 29.0], "elements": "O O Si O O Si O Si Si O O O Si O O O O O O O O O O Si O O O O O Si Si O Si Si O O O O Si O O O O Si Si O Si Si Si O O Si Si O Si O O O Si O O O Si O Si O O Si O O O Si O O Hf O O O Hf O Hf O O O O O O Hf O O Hf O O O O O Hf O Hf O Hf O Hf O Hf Hf O Hf Hf Hf O Hf O O Hf O O Hf O Hf O Hf O O O O O O O O Hf Hf O Hf O O O O Hf O Hf O O O B B O O Gd O O O O Gd O O Gd Gd Gd Gd O O O O", "tags": "10111001000001111011110001100110010111100010001010000010110100100001101012122121121112211211112112221122221222212121212211221221111211122221121211111111111111111111", "positions_angstrom": [[6.881, 7.527, 11.485], [4.267, 9.809, 8.714], [2.069, 2.682, 10.435], [0.087, 2.876, 13.444], [0.583, 2.085, 10.873], [1.011, 0.326, 6.666], [6.202, 9.382, 6.793], [7.724, 0.372, 11.76], [4.406, 6.244, 7.135], [1.91, 1.123, 5.565], [3.037, 5.492, 7.526], [6.726, 3.792, 5.105], [10.164, 8.204, 6.554], [1.047, 6.487, 10.064], [9.119, 0.959, 12.348], [2.054, 10.316, 13.236], [8.814, 3.347, 11.47], [7.624, 4.59, 7.524], [2.439, 9.579, 10.585], [3.556, 2.99, 14.938], [2.725, 3.246, 11.762], [2.893, 1.437, 9.772], [8.337, 10.475, 7.784], [10.288, 6.881, 9.095], [7.386, 8.302, 8.832], [1.883, 3.821, 9.265], [8.21, 9.628, 10.87], [5.408, 3.419, 7.387], [9.9, 5.67, 8.089], [2.317, 9.15, 12.137], [6.808, 7.14, 13.075], [10.489, 1.35, 7.372], [3.357, 1.663, 6.092], [1.281, 6.491, 11.683], [8.288, 2.269, 6.452], [0.452, 5.497, 12.64], [2.879, 6.068, 12.042], [2.137, 0.503, 15.931], [7.876, 8.133, 10.361], [9.252, 4.658, 5.602], [2.946, 2.609, 7.372], [0.332, 9.541, 5.94], [3.648, 8.439, 12.767], [2.288, 4.052, 7.701], [7.985, 3.82, 6.133], [8.599, 2.178, 9.088], [7.761, 2.792, 10.323], [4.647, 9.438, 7.172], [2.842, 10.421, 9.245], [0.233, 6.815, 5.918], [1.908, 10.267, 7.89], [6.268, 4.406, 8.376], [8.918, 1.454, 7.69], [4.84, 5.424, 5.769], [1.43, 10.108, 14.733], [10.433, 8.205, 8.168], [1.127, 8.041, 12.186], [6.658, 3.885, 9.85], [7.622, 9.087, 7.447], [9.151, 7.152, 10.234], [4.16, 0.255, 6.319], [5.475, 5.844, 8.344], [9.997, 2.287, 12.035], [4.175, 7.852, 6.925], [10.364, 5.351, 6.557], [8.543, 8.26, 6.394], [1.026, 4.237, 6.7], [3.733, 6.885, 13.224], [5.308, 6.564, 13.32], [4.233, 2.712, 5.175], [6.958, 1.532, 10.938], [5.255, 3.833, 5.79], [6.018, 3.119, 17.884], [6.63, 0.769, 23.834], [6.707, 2.337, 19.709], [6.633, 4.268, 23.844], [1.379, 0.767, 23.835], [8.01, 0.564, 20.306], [2.674, 9.509, 23.466], [0.322, 0.81, 20.236], [6.71, 6.246, 19.761], [9.4, 2.517, 22.075], [5.349, 0.884, 20.268], [3.271, 2.536, 18.105], [2.493, 8.946, 17.84], [9.071, 7.769, 23.887], [6.678, 6.015, 21.883], [4.364, 4.268, 18.436], [2.971, 4.243, 19.943], [6.675, 9.518, 21.877], [1.685, 5.857, 19.797], [9.136, 0.908, 16.774], [7.046, 0.734, 18.158], [5.398, 7.86, 20.223], [6.679, 2.525, 21.881], [0.477, 6.067, 18.186], [3.5, 0.448, 17.502], [1.427, 6.013, 21.883], [2.677, 2.512, 23.468], [6.631, 7.77, 23.836], [6.491, 9.795, 19.657], [0.616, 4.654, 15.518], [7.926, 9.515, 23.461], [4.147, 9.511, 22.075], [0.013, 0.766, 22.361], [7.927, 2.515, 23.465], [4.83, 1.277, 16.192], [7.927, 6.016, 23.468], [2.675, 6.01, 23.47], [0.012, 7.766, 22.362], [3.82, 7.763, 23.893], [7.084, 1.887, 16.376], [3.825, 4.261, 23.895], [9.499, 7.425, 16.587], [5.261, 7.763, 22.365], [0.195, 7.665, 20.232], [4.149, 6.013, 22.082], [9.314, 0.94, 18.82], [1.378, 7.762, 23.838], [0.016, 4.266, 22.365], [0.48, 2.379, 18.067], [1.422, 9.408, 19.662], [9.071, 0.763, 23.886], [9.398, 9.517, 22.069], [5.447, 6.147, 18.237], [3.819, 0.758, 23.888], [1.429, 2.522, 21.881], [3.006, 5.958, 17.933], [5.694, 4.288, 20.137], [2.716, 7.698, 20.046], [4.045, 7.744, 18.578], [5.266, 4.265, 22.369], [2.63, 0.538, 19.401], [1.77, 2.468, 19.666], [4.964, 9.536, 18.152], [4.151, 2.515, 22.081], [1.425, 9.514, 21.879], [9.074, 4.264, 23.888], [5.26, 0.763, 22.363], [7.676, 8.144, 19.22], [9.47, 7.51, 18.566], [1.382, 4.265, 23.843], [10.208, 9.496, 18.404], [9.399, 6.016, 22.079], [4.715, 2.397, 15.299], [6.932, 9.841, 14.084], [1.07, 8.612, 15.209], [10.459, 0.3, 14.634], [1.424, 6.652, 16.175], [7.108, 8.464, 14.083], [5.987, 2.822, 14.973], [8.538, 2.828, 19.109], [6.665, 10.473, 12.909], [9.233, 9.415, 15.772], [7.896, 6.092, 13.539], [8.69, 3.33, 15.998], [0.222, 2.144, 15.77], [9.356, 4.715, 14.057], [9.664, 4.255, 17.964], [2.294, 4.175, 13.601], [8.419, 5.726, 18.965], [0.406, 4.215, 20.136], [2.989, 6.321, 14.557], [7.269, 0.007, 15.22]]}, "structure_after_r2SCAN": {"cell_angstrom": [10.5, 10.5, 29.0], "elements": "O O Si O O Si O Si Si O O O Si O O O O O O O O O O Si O O O O O Si Si O Si Si O O O O Si O O O O Si Si O Si Si Si O O Si Si O Si O O O Si O O O Si O Si O O Si O O O Si O O Hf O O O Hf O Hf O O O O O O Hf O O Hf O O O O O Hf O Hf O Hf O Hf O Hf Hf O Hf Hf Hf O Hf O O Hf O O Hf O Hf O Hf O O O O O O O O Hf Hf O Hf O O O O Hf O Hf O O O B B O O Gd O O O O Gd O O Gd Gd Gd Gd O O O O", "tags": "10111001000001111011110001100110010111100010001010000010110100100001101012122121121112211211112112221122221222212121212211221221111211122221121211111111111111111111", "positions_angstrom": [[6.791, 7.512, 11.378], [4.267, 9.809, 8.714], [2.051, 2.633, 10.38], [0.126, 2.809, 13.295], [0.555, 2.011, 10.756], [1.011, 0.326, 6.666], [6.202, 9.382, 6.793], [7.665, 0.339, 11.663], [4.406, 6.244, 7.135], [1.91, 1.123, 5.565], [3.037, 5.492, 7.526], [6.726, 3.792, 5.105], [10.164, 8.204, 6.554], [1.081, 6.476, 9.983], [9.036, 0.96, 12.273], [2.052, 10.27, 13.123], [8.797, 3.331, 11.442], [7.624, 4.59, 7.524], [2.412, 9.529, 10.512], [3.397, 2.934, 14.901], [2.72, 3.167, 11.704], [2.912, 1.414, 9.742], [8.337, 10.475, 7.784], [10.288, 6.881, 9.095], [7.386, 8.302, 8.832], [1.865, 3.806, 9.252], [8.25, 9.586, 10.85], [5.408, 3.419, 7.387], [9.9, 5.67, 8.089], [2.321, 9.092, 12.05], [6.713, 7.092, 12.952], [10.489, 1.35, 7.372], [3.357, 1.663, 6.092], [1.276, 6.447, 11.596], [8.288, 2.269, 6.452], [0.416, 5.455, 12.516], [2.863, 6.01, 11.921], [1.992, 0.428, 15.767], [7.873, 8.104, 10.341], [9.252, 4.658, 5.602], [2.946, 2.609, 7.372], [0.332, 9.541, 5.94], [3.66, 8.376, 12.658], [2.288, 4.052, 7.701], [7.985, 3.82, 6.133], [8.599, 2.178, 9.088], [7.728, 2.784, 10.298], [4.647, 9.438, 7.172], [2.844, 10.405, 9.224], [0.233, 6.815, 5.918], [1.908, 10.267, 7.89], [6.268, 4.406, 8.376], [8.918, 1.454, 7.69], [4.84, 5.424, 5.769], [1.317, 10.038, 14.558], [10.433, 8.205, 8.168], [1.129, 7.989, 12.114], [6.647, 3.898, 9.851], [7.622, 9.087, 7.447], [9.152, 7.122, 10.238], [4.16, 0.255, 6.319], [5.475, 5.844, 8.344], [9.984, 2.223, 11.927], [4.175, 7.852, 6.925], [10.364, 5.351, 6.557], [8.543, 8.26, 6.394], [1.026, 4.237, 6.7], [3.703, 6.816, 13.108], [5.257, 6.428, 13.191], [4.233, 2.712, 5.175], [6.907, 1.506, 10.844], [5.255, 3.833, 5.79], [5.816, 3.033, 17.586], [6.381, 0.684, 23.498], [6.499, 2.244, 19.407], [6.384, 4.184, 23.507], [1.13, 0.682, 23.498], [7.785, 0.499, 20.011], [2.425, 9.425, 23.129], [0.097, 0.69, 19.93], [6.481, 6.169, 19.442], [9.151, 2.432, 21.738], [5.13, 0.792, 19.933], [3.102, 2.418, 17.876], [2.291, 8.852, 17.574], [8.822, 7.684, 23.55], [6.429, 5.931, 21.546], [4.164, 4.175, 18.14], [2.763, 4.152, 19.639], [6.426, 9.434, 21.54], [1.496, 5.758, 19.516], [8.965, 0.902, 16.507], [6.869, 0.632, 17.868], [5.169, 7.759, 19.915], [6.43, 2.441, 21.544], [0.277, 6.03, 17.961], [3.358, 0.357, 17.298], [1.178, 5.928, 21.546], [2.428, 2.428, 23.132], [6.382, 7.685, 23.499], [6.295, 9.708, 19.347], [0.455, 4.559, 15.386], [7.677, 9.431, 23.124], [3.898, 9.427, 21.738], [-0.236, 0.682, 22.024], [7.678, 2.43, 23.128], [4.684, 1.144, 15.979], [7.678, 5.931, 23.131], [2.426, 5.926, 23.133], [-0.237, 7.681, 22.025], [3.571, 7.678, 23.556], [6.929, 1.821, 16.121], [3.576, 4.176, 23.558], [9.319, 7.28, 16.314], [5.012, 7.678, 22.028], [-0.053, 7.633, 19.93], [3.9, 5.929, 21.745], [9.108, 0.878, 18.537], [1.129, 7.678, 23.501], [-0.234, 4.182, 22.028], [0.297, 2.292, 17.842], [1.192, 9.317, 19.348], [8.822, 0.679, 23.549], [9.149, 9.432, 21.732], [5.236, 6.049, 17.931], [3.57, 0.673, 23.551], [1.18, 2.438, 21.545], [2.802, 5.87, 17.693], [5.47, 4.198, 19.821], [2.489, 7.618, 19.759], [3.83, 7.648, 18.304], [5.017, 4.181, 22.032], [2.409, 0.435, 19.146], [1.584, 2.373, 19.393], [4.773, 9.421, 17.878], [3.902, 2.431, 21.744], [1.176, 9.429, 21.542], [8.825, 4.179, 23.552], [5.011, 0.679, 22.026], [7.431, 8.052, 18.889], [9.24, 7.423, 18.282], [1.133, 4.181, 23.506], [9.965, 9.409, 18.048], [9.15, 5.931, 21.742], [4.56, 2.272, 15.11], [6.76, 9.776, 13.932], [0.926, 8.549, 14.997], [10.359, 0.23, 14.411], [1.257, 6.6, 15.982], [6.908, 8.4, 13.975], [5.815, 2.654, 14.677], [8.311, 2.74, 18.782], [6.561, 10.396, 12.74], [9.095, 9.35, 15.581], [7.865, 6.11, 13.37], [8.495, 3.27, 15.693], [0.153, 2.088, 15.564], [9.222, 4.618, 13.847], [9.476, 4.204, 17.648], [2.223, 4.128, 13.506], [8.2, 5.657, 18.694], [0.199, 4.139, 19.84], [2.927, 6.29, 14.431], [7.096, -0.045, 15.051]]}, "run_times": ["melt and quench of 2 cells with the learned potential PET-MAD, 64 runs (164 atoms): 2,567 to 9,556 s each on 4 vCPUs (AMD EPYC, Intel Xeon).", "r²SCAN relaxation in VASP, 128 runs (164 atoms): 756 to 5,720 s each on 16 vCPUs (AMD EPYC, Intel Xeon).", "HSE06 single point in VASP, 4 runs (164 atoms): 1,456 to 2,248 s each on 16 vCPUs (AMD EPYC, Intel Xeon)."]}